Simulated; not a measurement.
{"formula": "CaMnOSe", "space_group": "Cmc2_1", "property": "band gap", "method": {"name": "HSE06, without phonons or spin–orbit coupling", "program": "dft", "known_error": "In our tests on 44 magnetic insulators of 3d metals, HSE06 missed the measured gap, mostly an edge of absorption, by 0.7 eV on average, and was usually too wide."}, "notes": ["Whether the gap is direct is judged in the zone of the magnetic cell, which is twice as large as the crystal's primitive cell and folds its bands.", "Excitations within a partly filled d shell can absorb light far below this gap.", "The remaining notes are on the crystal's structure and ground state.", "r²SCAN can choose the wrong magnetic order, or give one to a crystal that really has none."], "values": {"band_gap_eV": 3.25, "gap_type": "indirect, but nearly direct", "least_direct_gap_eV": 3.26}, "structure": {"cell": {"a": 3.882, "b": 13.528, "c": 5.949}, "sites": [["Ca", "4a", 0, 0.1629, 0], ["Mn", "4a", 0, 0.4504, 0.1204], ["O", "4a", 0, 0.4262, 0.4495], ["Se", "4a", 0, 0.162, 0.4951]], "relaxed_in": "r²SCAN", "starting_structure": "a calculated one from the Open Quantum Materials Database"}, "ground_state": {"method": "r²SCAN", "program": "dft", "energy_above_hull_meV_per_atom": 0, "band_gap_eV": 2.46, "magnetic_order": "antiferromagnetic"}, "run_times": {"this_property": ["HSE06 single point with band energies (16 atoms, 24 k-points, bands at 9 k-points, spin-polarised): 1.8 min on 16 vCPUs (AMD EPYC)."]}}